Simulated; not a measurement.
{"formula": "Ti2CuN", "space_group": "Cmcm", "property": "Bader charges", "method": {"name": "r²SCAN, with Bader's analysis of the density", "program": "our DFT code", "known_error": "In our tests on over 100 crystals, our DFT code's and VASP's mean charges of an element differed by 0.01 e in the median, and by about 0.3 e at most, in perchlorates, where our DFT code's match a calculation with all the electrons."}, "notes": ["A Bader charge is not an oxidation state: in a salt it's usually smaller, and in an alloy it also counts how the atoms share the space.", "Our own script averages the atoms' charges, and gives any maximum of the density on a bond between two like atoms of a non-metal or metalloid to those atoms.", "Electrons between the atoms, as in an electride, count as an atom's unless the density has a maximum there."], "structure": {"cell": {"a": 2.963, "b": 15.601, "c": 4.159}, "sites": [["Ti", "4c", 0, 0.104, 0.25], ["Ti", "4c", 0, 0.2886, 0.25], ["Cu", "4c", 0, 0.4586, 0.25], ["N", "4c", 0, 0.6967, 0.25]], "relaxed_in": "r²SCAN", "starting_structure": "a calculated one from the Alexandria database"}, "values": {"mean_charges_e": {"Ti": 1.44, "Cu": -0.97, "N": -1.92}, "mean_basin_volumes_Å3": {"Ti": 10.0, "Cu": 17.0, "N": 11.2}}, "ground_state": {"method": "r²SCAN", "program": "our DFT code", "energy_above_hull_meV_per_atom": 5, "magnetic_order": "none"}, "run_times": {"this_property": ["Our DFT code, r²SCAN single point with Bader charges (8 atoms, 960 k-points): 36 s on 4 vCPUs (AMD EPYC)."]}}